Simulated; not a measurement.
{"formula": "Ba2CaWO6", "space_group": "I4/m", "property": "point defect", "of": {"defect": "Ba vacancy"}, "method": {"name": "HSE06 supercell at one k-point, with the atoms held where r²SCAN left them after a search in PBEsol, and corrected for its size", "program": "VASP 6.6.1, with our DFT code for the band gap and the permittivities, and pydefect 0.10.1 for the correction", "known_error": "This sort of defect wasn't checked systematically, but donors' levels deeper than 0.1 eV were 0.3 eV from measured ones on average, and anion vacancies' 0.5 eV; it binds localised holes less deeply than our study in r²SCAN, by up to 2 eV in the widest gaps."}, "notes": ["Charges from +4 to −2 were calculated, in a supercell of 60 atoms whose images lie 10.3 Å apart. There, at one mean-value k-point, away from Γ, VASP relaxed 39 defect structures with PBEsol, and then, with r²SCAN, the best at each charge that the defect held. A relaxation stops, often at its first step in the second functional, once it is predicted to gain under 4 meV more in the first or 8 meV in the second, and that gain is counted. One that runs out of steps may have up to 50 meV left. The size correction (after Kumagai and Oba) uses a static permittivity of 24 to 27 by axis.", "Only the nearest neighbours are listed, so longer bonds may be left out.", "In such a compound of W, HSE06's gap may be too wide as well as too narrow, and the levels' depths err with it.", "The remaining notes are on the crystal's structure and ground state.", "In a wide-gap oxide of Ti, V, Nb, Ta, Mo or W, the gap in r²SCAN is typically 0 to 15% below the measured edge of absorption, by our tests."], "caution": "Some of these results are doubtful; see the notes after them.", "structure": {"cell": {"a": 5.928, "c": 8.44}, "sites": [["Ba", "4d", 0, 0.5, 0.25], ["Ca", "2a", 0, 0, 0], ["W", "2b", 0, 0, 0.5], ["O", "4e", 0, 0, 0.2716], ["O", "8h", 0.2442, 0.2998, 0]], "relaxed_in": "r²SCAN", "starting_structure": "a measured one from the Crystallography Open Database"}, "values": {"host_band_gap_eV": 4.33, "stable_charges": null, "transition_levels": [{"charges": "+2/0", "above_valence_band_eV": null, "below_conduction_band_eV": null}, {"charges": "0/-2", "above_valence_band_eV": 1.05, "below_conduction_band_eV": 3.28}]}, "ground_state": {"method": "r²SCAN", "program": "our DFT code", "energy_above_hull_meV_per_atom": 0, "magnetic_order": "none"}, "notes_on_the_results": {"notes": ["VASP then ran HSE06 on four of the defect's structures and on the perfect cell, with the atoms held. Those are the states that were stable in r²SCAN or might become so, and the hybrid hasn't tested any other charge. The valence-band top is the perfect cell's highest level, moved by r²SCAN's step from its k-point to the true top, and the gap of 4.3 eV is HSE06's by our DFT code. These values leave out spin–orbit coupling, which narrows the ground state's gap by 0.02 eV.", "As the Fermi level rises through the gap, the defect's charge seems to go from +2 to 0, then −2. (+2/0) isn't settled: at a charge of +1, its electron might trap itself in so polar a crystal, and no distortion that would trap it was calculated. Whatever that state's energy, the charges +2 and 0 cross 1.03 eV above the valence-band top and 3.29 eV below the conduction-band bottom. The charge of 0 may not be stable at all, since the state at a charge of +1 may lie lower. (0/−2) lies 1.05 eV above the valence-band top and 3.28 eV below the conduction-band bottom. It takes more than one electron at once (negative U), and there the charge −1 lies 0.10 eV higher.", "Counting from the valence-band top, the study from r²SCAN's energies, in the same gap, has (+2/−1) unsettled at 0.85 eV; (−1/−2) at 1.22 eV. That study's energy at a charge of −1 isn't plain r²SCAN's, whose self-interaction tends to spread a carrier. The trapped hole's energy is taken from its orbital, as calculated in the same structure without that carrier.", "At a charge of −2, its 12 nearest O (at first 2.82 to 3.15 Å away) move about 0.15 Å outwards. At a charge of 0, its 12 nearest O (at first 2.82 to 3.15 Å away) move by up to 0.3 Å outwards and 0.5 Å inwards, and two O have formed a bond of 1.50 Å. At a charge of +2, one O atom nearby moves 2.6 Å towards the site, and then has 2 O at 1.51 Å.", "At a charge of +2, HSE06 leaves a force of 1.2 eV/Å, net of any in the perfect cell, on an atom, so that state might gain up to some tenths of an eV by relaxing. With self-interaction taken out, the study in r²SCAN traps a hole 1.22 eV from the valence-band top, at a charge of −1. Methods can differ by half an eV or more on such a carrier, even on one structure.", "At a charge of +4, +3, +1 and 0 at least one starting structure didn't settle, or rearranged the whole cell, and is left out. At a charge of 0 or above, the vacancy's holes can bond the anions around it in many ways. So further starting structures brought those anions together, or moved one towards the empty site. The most promising new structures, if any, were also relaxed in r²SCAN, and count where it finds them clearly lower. A still lower one isn't ruled out.", "The study in r²SCAN has these doubts, which the hybrid hasn't tested. With the Fermi level at the valence-band top, Ca on Ba's site and a distant vacancy of Ca together cost 5.0 eV less, so there this vacancy may turn into such a pair."]}, "run_times": {"this_property": ["Our DFT code, HSE06 single point with band energies (10 atoms, 4×4×4 k-mesh, bands at 1 k-point): 28 s on 16 vCPUs (AMD EPYC).", "Our DFT code, r²SCAN single point with band energies (10 atoms, 5×5×5 k-mesh, bands at 4 k-points): 5 s on 4 vCPUs (AMD EPYC).", "Our DFT code, r²SCAN DFPT Γ-point phonons, permittivity and Born charges with their ground state (10 atoms, 4×4×4 k-mesh, further k-points of its own for the field's response): 15 s on 16 vCPUs (AMD EPYC).", "pydefect, finite-size charge corrections, 42 runs: 2 to 5 s each on 4 vCPUs, summing to 1.8 min.", "Its runs, timed or not, include those on the perfect crystal, and the semilocal search for the defect's structures."]}}